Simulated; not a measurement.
{"formula": "Cu2ScInO4", "space_group": "P-3m1", "property": "point defect", "of": {"defect": "interstitial H"}, "method": {"name": "HSE06 supercell at one k-point, with the atoms held where r²SCAN left them after a search in PBEsol, and corrected for its size", "program": "VASP 6.6.1, with our DFT code for the band gap and the permittivities, and pydefect 0.10.1 for the correction", "known_error": "Hydrogen's levels were 0.09 eV from measured ones on average in eight semiconductors."}, "notes": ["Charges from +1 to −1 were calculated, in a supercell of 72 atoms whose images lie 9.8 Å apart. There, at one mean-value k-point, away from Γ, VASP relaxed 14 defect structures with PBEsol, and then, with r²SCAN, the best at each charge that the defect held. A relaxation stops, often at its first step in the second functional, once it is predicted to gain under 4 meV more in the first or 8 meV in the second, and that gain is counted. One that runs out of steps may have up to 50 meV left. The size correction (after Kumagai and Oba) uses a static permittivity of 7.3 to 12.2 by axis.", "Only its likeliest places were calculated, so a lower one may have been missed. Only the nearest neighbours are listed, so longer bonds may be left out.", "The remaining notes are on the crystal's structure and ground state.", "r²SCAN binds monovalent Cu in oxides too weakly against divalent Cu and the metal, by about 0.1 eV for each Cu atom in our test against measurement. So it makes Cu₂O unstable against CuO and Cu, though the real one is stable.", "r²SCAN puts Cu's and Ag's filled d levels too high, so such a compound's gap is typically 0.8 to 1.5 eV too narrow, and can close."], "structure": {"cell": {"a": 3.26, "c": 11.46}, "sites": [["Cu", "2d", "1/3", "2/3", 0.2455], ["Sc", "1a", 0, 0, 0], ["In", "1b", 0, 0, 0.5], ["O", "2d", "1/3", "2/3", 0.0871], ["O", "2d", "1/3", "2/3", 0.4056]], "relaxed_in": "r²SCAN", "starting_structure": "a calculated one from the Open Quantum Materials Database"}, "values": {"host_band_gap_eV": 2.11, "stable_charges": [1, 0], "transition_levels": [{"charges": "+1/0", "above_valence_band_eV": 1.45, "below_conduction_band_eV": 0.66}]}, "ground_state": {"method": "r²SCAN", "program": "our DFT code", "energy_above_hull_meV_per_atom": 19, "magnetic_order": "none"}, "notes_on_the_results": {"notes": ["VASP then ran HSE06 on three of the defect's structures and on the perfect cell, with the atoms held. Those are the states that were stable in r²SCAN or might become so, and the hybrid hasn't tested any other charge. The valence-band top is the perfect cell's highest level, moved by r²SCAN's step from its k-point to the true top, and the gap of 2.1 eV is HSE06's by our DFT code.", "As the Fermi level rises through the gap, the defect's charge goes from +1 to 0. (+1/0) lies 1.45 eV above the valence-band top and 0.66 eV below the conduction-band bottom. No negative state was found to be stable in the gap (though the crossing (0/−1) lies only 0.06 eV inside the conduction band).", "Counting from the valence-band top, the study from r²SCAN's energies, in the same gap, has (+1/0) at 1.13 eV.", "At a charge of +1, it has 1 O at 1.00 Å. At a charge of 0, with one unpaired electron and 77% of the atoms' spin on three Cu and one H, it has 3 Cu at 1.73 Å."]}, "run_times": {"this_property": ["Our DFT code, r²SCAN single point (8 atoms, 98 k-points): 5 s on 4 vCPUs (Intel Xeon).", "Our DFT code, HSE06 single point with band energies (8 atoms, 192 k-points, bands at 4 k-points): 53 s on 16 vCPUs (Intel Xeon).", "Our DFT code, r²SCAN single point with band energies (8 atoms, 225 k-points, bands at 4 k-points): 4 s on 4 vCPUs (Intel Xeon).", "Our DFT code, r²SCAN DFPT Γ-point phonons, permittivity and Born charges with their ground state (8 atoms, 192 k-points, further k-points of its own for the field's response): 23 s on 16 vCPUs (AMD EPYC).", "pydefect, finite-size charge corrections, 16 runs: 2 to 3 s each on 4 vCPUs, summing to 35 s.", "Its runs, timed or not, include those on the perfect crystal, and the semilocal search for the defect's structures."]}}